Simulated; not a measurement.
{"formula": "Ag3PO4", "space_group": "P-43n", "property": "Raman spectrum", "method": {"name": "harmonic modes at Γ, from force constants, Born charges and Raman tensors by perturbation theory in r²SCAN, with Placzek's formula for a powder's areas at 532 nm and 300 K, off resonance", "program": "The DFT code, with our own scripts for the modes, their symmetries and their areas", "known_error": "In our tests on 40 insulators, half of 110 measured Raman lines were met within 1.4%, and nine in ten within 7%; none of those crystals had an imaginary mode at Γ."}, "notes": ["Strongest means of largest area. Widths aren't calculated, and a narrow line may stand taller.", "A mode whose frequency is imaginary or zero has no Raman strength.", "A negative frequency is an imaginary one.", "Stability away from Γ wasn't calculated.", "The remaining notes are on the crystal's structure and ground state.", "A real form can lie above another if it is made at high pressure or temperature. DFT can also misrank two forms, as r²SCAN puts rutile above anatase, and hcp Co above bcc.", "r²SCAN puts Cu's and Ag's filled d levels too high, so such a compound's gap is typically 0.8 to 1.5 eV too narrow, and can close."], "caution": "Some of these results are doubtful; see the notes after them.", "structure": {"cell": {"a": 6.019}, "sites": [["Ag", "6c", 0.25, 0.5, 0], ["P", "2a", 0, 0, 0], ["O", "8e", 0.1488, 0.1488, 0.1488]], "relaxed_in": "r²SCAN", "starting_structure": "a measured one from the Crystallography Open Database"}, "values": {"lines_allowed_by_symmetry": 10, "strongest_line_cm-1": null, "strongest_line_percent_of_area": null, "strongest_line_efficiency_1e-9_per_cm_per_sr": null, "total_efficiency_1e-9_per_cm_per_sr": null, "lines": [{"frequency_cm-1": -30, "symmetry": "T2", "area_percent_of_strongest": null, "kinetic_energy_and_motion": "Ag 85%"}, {"frequency_cm-1": 81, "symmetry": "T2", "area_percent_of_strongest": null, "kinetic_energy_and_motion": "Ag 71%, O 29%"}, {"frequency_cm-1": 129, "symmetry": "T2", "area_percent_of_strongest": null, "kinetic_energy_and_motion": "O 53%, Ag 42%; stretches Ag–O"}, {"frequency_cm-1": 196, "symmetry": "T2", "area_percent_of_strongest": null, "kinetic_energy_and_motion": "O 58%, Ag 25%, P 18%; stretches Ag–O"}, {"frequency_cm-1": 398, "symmetry": "E", "area_percent_of_strongest": null, "kinetic_energy_and_motion": "O 100%; bends PO₄ groups"}, {"frequency_cm-1": 449, "symmetry": "E", "area_percent_of_strongest": null, "kinetic_energy_and_motion": "O 100%; bends PO₄ groups"}, {"frequency_cm-1": 535, "symmetry": "T2", "area_percent_of_strongest": null, "kinetic_energy_and_motion": "O 75%, P 25%; bends PO₄ groups"}, {"frequency_cm-1": 906, "symmetry": "A1", "area_percent_of_strongest": null, "kinetic_energy_and_motion": "O 100%; stretches P–O symmetrically"}, {"frequency_cm-1": 950, "symmetry": "T2", "area_percent_of_strongest": null, "kinetic_energy_and_motion": "O 57%, P 43%; stretches P–O antisymmetrically"}], "other_lines_cm-1": [69], "optical_modes_by_where_symmetry_allows_them": {"Raman": "A1 + 3E", "Raman and infrared": "6T2", "neither Raman nor infrared": "2A2 + 6T1"}, "mean_electronic_permittivity": 4.1}, "ground_state": {"method": "r²SCAN", "program": "dft", "energy_above_hull_meV_per_atom": 12, "magnetic_order": "none"}, "notes_on_the_results": {"notes": ["Of the 10 lines, 9 are described in full.", "The program's own bound on the numerical error of the Raman tensors, in r²SCAN, stayed over a quarter of their largest entry on the meshes that were tried. That happens where the bands are light and the gap is narrow, and here the gap on the k-mesh is about 0.6 eV. So the lines' areas are unsettled, and nothing that rests on them counts as a value.", "By the unsettled areas, the line of largest area above 50 cm⁻¹, at 906 cm⁻¹ and of symmetry A1, has an efficiency of 303 × 10⁻⁹ per cm and steradian, and 74% of the area of all the transverse lines above 50 cm⁻¹. Together, they have 407 in the same unit.", "The Raman tensors hadn't settled with the k-points and the real-space grids. The DFT code bounds their error by 27% of the largest entry, and a strength goes as their square.", "With a least direct gap of only 0.72 eV in r²SCAN, the Raman strengths are rough, and in our test a gap of 1.2 eV gave ZnO the wrong strongest line. They grow fast as a gap narrows, so any error in the gap shows in them, and a laser of 2.33 eV that is near the real gap, or above it, gives other strengths, by resonance.", "An imaginary frequency means that in r²SCAN the crystal would distort along that vibration. Moving the atoms along the vibration at 30i cm⁻¹ would lower the space group to R3c or Ccc2, or further, depending on how its components are combined.", "Polar modes are given at their transverse frequencies, with only the Raman area that is scattered near those. Their longitudinal and oblique waves scatter at other frequencies, up to 1007 cm⁻¹, and are left out of the lines, the total and the shares.", "The remaining notes are on the crystal's structure and ground state.", "The crystal lies 12 meV per atom above another structure of this formula, one built by analogy with a form of Ag₃VO₄, in space group C2/c."]}, "run_times": {"this_property": ["r²SCAN DFPT Γ-point phonons, permittivity and Born charges with their ground state (16 atoms, 256 k-points, 256-point k-mesh for the field's response in a reduced basis): 8.2 min on 16 vCPUs (AMD EPYC).", "r²SCAN DFPT Raman tensors and χ⁽²⁾ with their ground state, 2 runs (16 atoms, 6×6×6 k-mesh for the field's response in a reduced basis): 3.5 min (5×5×5 k-mesh) and 8.4 min (4×4×4 k-mesh) on 16 vCPUs.", "Together these used 5.4 vCPU-hours."]}}